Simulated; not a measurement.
{"formula": "TiBr3", "space_group": "P6_3/mcm", "property": "band gap and magnetic moments under pressure", "method": {"name": "r²SCAN+U+rVV10 (U = 1.4 eV on Ti), from cells of slightly less and more volume with the shape and atoms relaxed, at 0 K", "program": "dft", "known_error": "In our tests of r²SCAN on nine mostly stiff crystals without moments, the gap's dE/d ln V was on average 1.0 eV from the measured one and its dE/dP 7 meV per GPa, though a soft crystal's error per GPa can be many times that, and those tests say nothing of a magnet's slopes."}, "notes": ["Its molecules, chains or layers are only weakly bound to one another, so the modulus, and any slope per GPa, is rough.", "The remaining notes are on the crystal's structure and ground state.", "In our tests on five chlorides and bromides, the gap in r²SCAN with a U was up to 1.5 eV too narrow.", "r²SCAN+U+rVV10 can choose the wrong magnetic order, or give one to a crystal that really has none.", "A U can give moments to a compound with one d electron that really has none, as it does the metal SrVO₃, and VO₂, whose ions really pair."], "caution": "Some of these results are doubtful; see the notes after them.", "structure": {"cell": {"a": 6.584, "c": 6.174}, "sites": [["Ti", "2b", 0, 0, 0], ["Br", "6g", 0.315, 0, 0.25]], "relaxed_in": "r²SCAN+U+rVV10 (U = 1.4 eV on Ti)", "starting_structure": "a calculated one from the Materials Cloud three-dimensional crystals database, as copied in the data set Massive Atomic Diversity"}, "values": {"gap_slope_with_pressure_meV_per_GPa": -26.6, "gap_slope_with_log_volume_eV": 0.36, "least_direct_gap_slope_with_log_volume_eV": 0.36, "log_moment_slope_with_log_volume": 0.21, "hydrostatic_bulk_modulus_GPa": 13.5}, "ground_state": {"method": "r²SCAN+U+rVV10", "program": "dft", "energy_above_hull_meV_per_atom": 20, "band_gap_eV": 1.54, "magnetic_order": "antiferromagnetic"}, "notes_on_the_results": {"notes": ["With 2% less and more volume (steps of 0.02 in ln V), and the shape and atoms relaxed, in the same magnetic order, the pressure changes by +0.29 and −0.25 GPa, which is a bulk modulus of 13.5 GPa. Each 1% of volume changes a by 0.43% and c by 0.14%.", "The r²SCAN+U+rVV10 gap changes by −7 meV when squeezed and by +7 meV when stretched, so dE/d ln V is 0.36 eV and dE/dP is −26.6 meV per GPa.", "The gap stays direct, so the least direct gap has nearly the same slope.", "The integral of the spin density's size, which is 0.26 μB per atom, changes by −0.42% when squeezed and by +0.41% when stretched, so d ln m/d ln V is 0.21.", "A slope of under 1 eV in the volume is within the method's error, so even its sign is unsure.", "The remaining notes are on the crystal's structure and ground state.", "The crystal lies 20 meV per atom above another structure of this formula, a measured one (COD 1535702) in space group P-1."]}, "run_times": {"this_property": ["r²SCAN+U+rVV10 relaxation in a fixed cell, 6 runs (16 atoms, 90 k-points, spin-polarised): from 13 s (1 step) to 38 s (3 steps) on 16 vCPUs (AMD EPYC), summing to 2.3 min.", "r²SCAN+U+rVV10 single point with band energies, 3 runs (16 atoms, 90 k-points, bands at 28 k-points, spin-polarised): 13 to 20 s each on 16 vCPUs (AMD EPYC), summing to 46 s.", "Together these used 49 vCPU-minutes."]}}